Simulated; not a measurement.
{"formula": "Ti3Sb", "space_group": "Pm-3n", "property": "plasma frequency and Fermi velocity", "method": {"name": "r²SCAN", "program": "The DFT code and BoltzTraP2 26.3.1", "known_error": "In our tests on 28 metals, its plasma frequencies missed the measured ones by 13% in the median and were mostly too high, most of all in the magnets Fe and FeSn, at 1.7 and 2.6 times the measured."}, "notes": ["BoltzTraP2 interpolated the bands from 146 irreducible k-points. The sums over the Fermi surface are at 300 K, without spin–orbit coupling. The plasma frequency is Drude's, unscreened. All electrons are taken to have one mean free path λ, which isn't calculated. Correlations that make electrons heavier are left out.", "These are the figures of the magnetic order that is given, and can change much with that order.", "The remaining notes are on the crystal's structure and ground state.", "r²SCAN can give a metal moments that are too large, or that the real one lacks, and can choose the wrong order."], "caution": "The crystal's structure or ground state is in some doubt; see the notes after the results.", "values": {"plasma_frequency_eV": 2.9, "rms_fermi_velocity_1e5_m_per_s": 3.18, "resistivity_times_mean_free_path_1e-16_ohm_m2": 19.6, "spin_polarisation_of_current_percent": 15}, "structure": {"cell": {"a": 5.227}, "sites": [["Ti", "6c", 0.25, 0, 0.5], ["Sb", "2a", 0, 0, 0]], "relaxed_in": "r²SCAN", "starting_structure": "a measured one from the Crystallography Open Database"}, "ground_state": {"method": "r²SCAN", "program": "dft", "energy_above_hull_meV_per_atom": 0, "magnetic_order": "ferromagnetic"}, "notes_on_the_results": {"notes": ["The mean plasma frequency is 2.20 eV for the majority spin and 1.89 eV for the minority spin, which add in squares. In these sums the two spins have 0.29 and 0.28 states per eV and atom, with root-mean-square velocities of 3.40 and 2.94 × 10⁵ m/s. With one relaxation time, the current's spin polarisation is 15%, in favour of the majority spin.", "The remaining notes are on the crystal's structure and ground state.", "Learned potentials relaxed some other structures of this formula and put them higher, and DFT didn't calculate them, so one may still be lower."]}, "run_times": {"this_property": ["r²SCAN single point with band energies (8 atoms, 864 k-points, bands at 28 k-points, spin-polarised): 52 s on 4 vCPUs (Intel Xeon).", "r²SCAN single point with band energies, 4 runs (8 atoms, 864 k-points, spin-polarised): from 11 s (bands at 146 k-points) to 27 s (bands at 320 k-points) on 16 vCPUs (AMD EPYC), summing to 81 s.", "BoltzTraP2, band interpolation and Boltzmann transport, 3 runs (8 atoms, 19 bands): from 6 s (28 irreducible k-points) to 8 s (146 irreducible k-points) on 4 vCPUs (Intel Xeon), summing to 21 s.", "Together these used 26 vCPU-minutes."]}}